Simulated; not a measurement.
{"material": "amorphous Hf₈₁La₁₃Si₆ oxide", "family": "amorphous high-κ oxides", "design": {"base": "Hf", "second": "Si", "second_percent": 6, "third": "La", "third_percent": 13, "fourth": null, "fourth_percent": 0, "nitrogen": 0}, "nominal_atomic_percent": {"Hf": 27.6, "La": 4.43, "O": 65.93, "Si": 2.04}, "method": "The learned potential PET-MAD-S 1.6 cooled 6 melts of about 99 atoms (starting temperature 4200 to 4500 K) at 93 to 99 K/ps, with its pressure corrected to DFT's, to 45% of their starting temperature, and then to 300 K in a few ps. r²SCAN+rVV10 then relaxed each glass's atoms and volume at 0 K. Springs kept the hot anions from pairing. So fast a quench leaves more disorder than a real glass has, and the composition may really crystallise or unmix. VASP then calculated the cells in r²SCAN+rVV10 at one k-point, without spin. A cell counts as relaxed if no force is over 0.15 eV/Å. A learned potential proposes how the ions follow a strain or a field, and directions in which it slides are pinned. That can leave one cell's modulus a fifth too high. The moduli are Voigt's averages, an upper bound. Neighbours are counted within 1.32 times the cation's usual distance to its three nearest anions, and their means are over the cations. The mean bond length averages each kind of bond's median. The formation energy is from the elements' crystals and molecules, whose runs had their own cutoff and k-meshes, with no correction. The electrons' responses are plain r²SCAN's. The spectrum is of independent electrons on a finer mesh, with the empty bands raised by HSE06's shift. Tauc's line is fitted where α is 30,000 to 200,000 per cm, and no gap is given where it ends well below the cells' lowest transitions. The index is at 633 nm, from ε∞ in a finite field, with that spectrum's dispersion.", "check_against_measurements": {"summary": "Against measurements on dense films and bulk glasses of oxides and oxynitrides, this method's mean error, and its root-mean-square error in a change, were: density 1% low and 5% (45 cases); Young's modulus 18% low and 21% (29 cases); index 1% high and 3% (34 cases); dielectric constant κ 3% low and 37% (76 cases); Tauc gap 13% low and 23% (31 cases, and 1 with no value). Over amorphous materials of all sorts, they were 1% high and 2% for 50 bond lengths, and 1% high and 13% for 53 coordination numbers. No formation energy or thermal conductivity was compared.", "properties": {"density": {"bar": "met", "least_change_taken_as_resolved": "12%"}, "Young's modulus": {"bar": "missed, with an error in a change of 21% (23% among films), against a bar of 11% and 64% for predicting no change", "least_change_taken_as_resolved": "26%"}, "refractive index": {"bar": "missed, with an error in a change of 4.1% among films, against a bar of 3.5% and 19% for predicting no change", "least_change_taken_as_resolved": "7%"}, "dielectric constant κ": {"bar": "missed, with an error in a change of 37% (45% among films), against a bar of 15% and 90% for predicting no change", "least_change_taken_as_resolved": "57%"}, "Tauc gap": {"bar": "missed, with an error in a change of 23%, against a bar of 9% and 39% for predicting no change", "least_change_taken_as_resolved": "26%"}, "mean bond length": {"bar": "missed, with an error in a change of 2.7% among films, against a bar of 2% and 22% for predicting no change", "least_change_taken_as_resolved": "4%"}, "mean coordination number": {"bar": "missed, with an error in a change of 13% (15% among films), against a bar of 10% and 69% for predicting no change", "least_change_taken_as_resolved": "17%"}}}, "density_g_per_cm3": {"mean": 8.442, "standard_error": 0.076, "cells": 6}, "youngs_modulus_gpa": {"mean": 122.634, "standard_error": 2.112, "cells": 6}, "refractive_index": {"mean": 2.035, "standard_error": 0.012, "cells": 4}, "static_dielectric_constant": {"mean": 18.259, "standard_error": 0.844, "cells": 4}, "tauc_gap_ev": {"mean": 5.584, "standard_error": 0.083, "cells": 4}, "mean_coordination": {"mean": 6.227, "standard_error": 0.04, "cells": 6}, "mean_bond_length_angstrom": {"mean": 2.141, "standard_error": 0.003, "cells": 6}, "formation_energy_ev_per_atom": {"mean": -3.691, "standard_error": 0.004, "cells": 6}, "reuss_lower_bound_on_youngs_modulus_gpa": 100.285, "neighbours": {"Hf": {"O": {"number": 6.206, "median_distance_angstrom": 2.096}}, "La": {"O": {"number": 7.385, "median_distance_angstrom": 2.507}}, "O": {"Hf": {"number": 2.606, "median_distance_angstrom": 2.096}, "La": {"number": 0.489, "median_distance_angstrom": 2.507}, "Si": {"number": 0.122, "median_distance_angstrom": 1.633}}, "Si": {"O": {"number": 4.0, "median_distance_angstrom": 1.633}}}, "spectrum": {"note": "Near and below the gap it includes the defect states that so fast a quench leaves.", "photon_energy_ev": [4.6, 5.1, 5.6, 6.1, 6.6, 7.1, 7.6, 8.1, 8.6], "epsilon_2": [0.0, 0.0, 0.057, 0.408, 1.461, 3.005, 4.264, 4.867, 5.017]}, "notes_on_the_results": {"remarks": ["HSE06's highest filled and lowest empty levels at Γ, which may be a defect's, lie 5.71, 5.37, 5.37, 5.62 eV apart in the cells. It puts the six levels on each side of the gap 1.12 eV further apart, on average, than r²SCAN does.", "Tauc's line is fitted to the cells' mean r²SCAN spectrum of independent electrons, raised by that much, where α is 30,000 to 200,000 cm⁻¹. α first reaches 10,000 cm⁻¹ at 5.70 eV and 100,000 cm⁻¹ at 6.35 eV.", "The cells' own indices are 2.011, 2.046, 2.063, 2.020, and those cells' mean density is 8.444 g/cm³."]}, "run_times": ["melt and quench on the learned potential PET-MAD-S 1.6 (with VASP's single points, to correct its pressure), 6 runs (97 to 102 atoms): 5,794 to 7,443 s each on 4 vCPUs (AMD EPYC).", "r²SCAN+rVV10 relaxation in VASP, 6 runs (97 to 102 atoms): 639 to 1,942 s each on 16 vCPUs (AMD EPYC).", "r²SCAN response to a field in VASP, 4 runs (97 to 102 atoms): 2,532 to 3,478 s each on 16 vCPUs (AMD EPYC).", "r²SCAN+rVV10 force constants in VASP, 4 runs (97 to 102 atoms): 809 to 1,125 s each on 16 vCPUs (AMD EPYC).", "r²SCAN+rVV10 elastic constants in VASP, 6 runs (97 to 102 atoms): 1,278 to 2,686 s each on 16 vCPUs (AMD EPYC, Intel Xeon).", "HSE06 levels in VASP, 4 runs (97 to 102 atoms): 297 to 507 s each on 16 vCPUs (AMD EPYC).", "r²SCAN optical spectrum in VASP, 4 runs (97 to 102 atoms): 771 to 1,336 s each on 16 vCPUs (AMD EPYC)."]}